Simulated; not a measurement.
{"formula": "K2BiAlTe4", "space_group": "I-42m", "property": "electric field gradients and quadrupole couplings", "method": {"name": "r²SCAN+rVV10", "program": "dft", "known_error": "In our tests on 74 crystals, 83 quadrupole couplings of various elements lay typically 10% from the measured ones, and within 25% four times in five, though small ones can be far off."}, "notes": ["The gradients are for atoms at rest. Vzz is the tensor's principal value of largest size. A coupling is the size of eQVzz/h, for the isotope's tabulated quadrupole moment Q (Stone, IAEA, INDC(NDS)-0833, 2021, and for Bi arXiv:2503.19488). The gradients are calculated with harder PAW data than usual, which can change the gradients at elements other than Bi by about a tenth.", "Spin–orbit coupling is left out, which can move the gradients at and beside Bi and Te. In our tests it moved some heavy elements' by next to nothing, and Bi's in Bi₂Se₃ by over half.", "The remaining notes are on the crystal's structure and ground state.", "Without spin–orbit coupling, the gap in r²SCAN+rVV10 of a compound of Pb, Bi or Po can be far wider than the real one, as it is in PbTe and Bi₂Te₃.", "With spin–orbit coupling a gap in r²SCAN+rVV10 is usually too narrow, so it needn't be nearer the real one than the gap without."], "caution": "Some of these results are doubtful; see the notes after them.", "structure": {"cell": {"a": 8.567, "c": 7.511}, "sites": [["K", "4c", 0, 0.5, 0], ["Bi", "2a", 0, 0, 0], ["Al", "2b", 0, 0, 0.5], ["Te", "8i", 0.1752, 0.1752, 0.2873]], "relaxed_in": "r²SCAN+rVV10", "starting_structure": "a calculated one from the Alexandria database"}, "values": {"sites": {"K": {"Vzz_1e21_V_per_m2": -1.36, "asymmetry": 0.86, "isotope": "39K", "quadrupole_coupling_size_MHz": 1.99, "highest_NQR_line_MHz": 1.11}, "Bi": {"Vzz_1e21_V_per_m2": 3.1, "asymmetry": 0.0, "Vzz_axis": "along c", "isotope": "209Bi", "quadrupole_coupling_size_MHz": 31.6, "highest_NQR_line_MHz": 5.27}, "Al": {"Vzz_1e21_V_per_m2": -0.34, "asymmetry": 0.0, "isotope": "27Al", "quadrupole_coupling_size_MHz": 1.22, "highest_NQR_line_MHz": 0.365}, "Te": {"Vzz_1e21_V_per_m2": -30.7, "asymmetry": 0.53}}}, "ground_state": {"method": "r²SCAN+rVV10", "program": "dft", "energy_above_hull_meV_per_atom": 60, "magnetic_order": "none"}, "notes_on_the_results": {"notes": ["By Löwdin's projections, Bi's p orbital along the axis of Vzz holds 0.81 electrons, and the two across it 0.87 each on average. These counts move charge from anions to cations, so they compare only between sites with like neighbours, and to about 0.03 electron. In our tests an imbalance of under 0.2 electron followed the gradient poorly.", "Where the asymmetry is near 1, Vzz's sign and axis say little."]}, "run_times": {"this_property": ["r²SCAN+rVV10 single point with electric field gradients (8 atoms, 144 k-points, 800 eV cutoff): 19 s on 4 vCPUs (AMD EPYC).", "r²SCAN+rVV10 single point (8 atoms, 144 k-points): 11 s on 4 vCPUs (AMD EPYC).", "Together these used 2.0 vCPU-minutes."]}}